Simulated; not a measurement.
{"formula": "Li5Fe3Sn2O10", "space_group": "P-1", "property": "Bader charges", "method": {"name": "r²SCAN+U (U = 2.5 eV on Fe), with Bader's analysis of the density", "program": "our DFT code", "known_error": "In our tests on over 100 crystals, our DFT code's and VASP's mean charges of an element differed by 0.01 e in the median, and by about 0.3 e at most, in perchlorates, where our DFT code's match a calculation with all the electrons."}, "notes": ["Sites are numbered by element in the order of the structure's list, and are given only where an element's atoms differ by 0.05 e or more.", "A Bader charge is not an oxidation state: in a salt it's usually smaller, and in an alloy it also counts how the atoms share the space.", "Our own script averages the atoms' charges, and gives any maximum of the density on a bond between two like atoms of a non-metal or metalloid to those atoms.", "The values leave out spin–orbit coupling.", "The remaining notes are on the crystal's structure and ground state.", "In our tests on oxides, the gap in r²SCAN with a U missed measured ones by 0.5 eV on average, and was about as often too wide as too narrow.", "r²SCAN+U can choose the wrong magnetic order, or give one to a crystal that really has none."], "caution": "The crystal's structure or ground state is in some doubt; see the notes after the results.", "structure": {"cell": {"a": 5.147, "b": 5.294, "c": 7.991, "alpha": 71.97, "beta": 71.96, "gamma": 80.43}, "sites": [["Li", "1a", 0, 0, 0], ["Li", "2i", 0.4927, 0.9104, 0.7053], ["Li", "2i", 0.4959, 0.7386, 0.0859], ["Fe", "1h", 0.5, 0.5, 0.5], ["Fe", "2i", 0.0083, 0.809, 0.3912], ["Sn", "2i", 0.0069, 0.3979, 0.1982], ["O", "2i", 0.228, 0.6443, 0.9616], ["O", "2i", 0.2362, 0.0548, 0.1623], ["O", "2i", 0.239, 0.4359, 0.3612], ["O", "2i", 0.254, 0.8251, 0.5642], ["O", "2i", 0.2619, 0.2828, 0.7358]], "relaxed_in": "r²SCAN+U (U = 2.5 eV on Fe)", "starting_structure": "a calculated one from the Materials Project"}, "values": {"mean_charges_e": {"Li": 0.91, "Fe": 1.58, "Sn": 2.5, "O": -1.43}, "charges_of_unlike_sites_e": {"Fe1": 1.88, "Fe2": 1.43, "O1": -1.43, "O2": -1.47, "O3": -1.41, "O4": -1.4, "O5": -1.41}, "mean_basin_volumes_Å3": {"Li": 3.1, "Fe": 8.6, "Sn": 9.7, "O": 13.6}}, "ground_state": {"method": "r²SCAN+U", "program": "our DFT code", "energy_above_hull_meV_per_atom": 25, "magnetic_order": "antiferromagnetic"}, "notes_on_the_results": {"notes": ["The remaining notes are on the crystal's structure and ground state.", "The lowest calculated mixture of competing phases rests on the fitted energy of Fe, with which that metal's compounds are usually off by 0.1 eV for each of its atoms, and seldom by over 0.3. Alloys and other metal-rich compounds of Fe are left out in r²SCAN+U, and one of them might lower the mixture."]}, "run_times": {"this_property": ["Our DFT code, r²SCAN+U single point with Bader charges (40 atoms, 120 k-points, spin-polarised): 40 s on 16 vCPUs (AMD EPYC)."]}}